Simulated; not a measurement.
{"formula": "Y3Zn4Ga4", "space_group": "Immm", "property": "electric field gradients and quadrupole couplings", "method": {"name": "r²SCAN", "program": "dft", "known_error": "In our tests on 74 crystals, 83 quadrupole couplings of various elements lay typically 10% from the measured ones, and within 25% four times in five, though small ones can be far off."}, "notes": ["The gradients are for atoms at rest. Vzz is the tensor's principal value of largest size. A coupling is the size of eQVzz/h, for the isotope's tabulated quadrupole moment Q (Stone, IAEA, INDC(NDS)-0833, 2021). A site's number counts its element's sites in the structure's order."], "caution": "Some of these results are doubtful; see the notes after them.", "values": {"sites": {"Y1": {"Vzz_1e21_V_per_m2": -5.76, "asymmetry": 0.13}, "Y2": {"Vzz_1e21_V_per_m2": 3.36, "asymmetry": 0.1}, "Zn": {"Vzz_1e21_V_per_m2": -2.45, "asymmetry": 0.25, "isotope": "67Zn", "quadrupole_coupling_size_MHz": 7.24, "highest_NQR_line_MHz": 2.14}, "Ga1": {"Vzz_1e21_V_per_m2": -3.12, "asymmetry": 0.19, "Vzz_axis": "along a", "isotope": "69Ga", "quadrupole_coupling_size_MHz": 12.9, "highest_NQR_line_MHz": 6.49}, "Ga2": {"Vzz_1e21_V_per_m2": 4.68, "asymmetry": 0.69, "Vzz_axis": "along b", "isotope": "69Ga", "quadrupole_coupling_size_MHz": 19.3, "highest_NQR_line_MHz": 10.4}}}, "structure": {"cell": {"a": 4.293, "b": 6.762, "c": 14.267}, "sites": [["Y", "2a", 0, 0, 0], ["Y", "4j", 0.5, 0, 0.3726], ["Zn", "8l", 0, 0.3127, 0.335], ["Ga", "4h", 0, 0.1858, 0.5], ["Ga", "4i", 0, 0, 0.2189]], "relaxed_in": "r²SCAN", "starting_structure": "a guess, made by putting other elements into another crystal's structure, and relaxing or resizing it with learned potentials"}, "ground_state": {"method": "r²SCAN", "program": "dft", "energy_above_hull_meV_per_atom": 0, "magnetic_order": "none"}, "notes_on_the_results": {"notes": ["By Löwdin's projections, Ga1's p orbital along the axis of Vzz holds 1.00 electrons, and the two across it 0.93 each on average; Ga2's p orbital along the axis of Vzz holds 1.03 electrons, and the two across it 1.11 each on average. These counts move charge from anions to cations, so they compare only between sites with like neighbours, and to about 0.03 electron. In our tests an imbalance of under 0.2 electron followed the gradient poorly.", "At Y1, Y2 and Zn, a coarser mesh of k-points may change the gradient by up to a quarter, or by 0.04 × 10²¹ V/m² where it is small."]}, "run_times": {"this_property": ["r²SCAN single point with electric field gradients (11 atoms, 1,024 k-points): 15 s on 16 vCPUs (Intel Xeon).", "r²SCAN single point with electric field gradients (11 atoms, 432 k-points): 24 s on 4 vCPUs (AMD EPYC).", "r²SCAN single point (11 atoms, 432 k-points): 36 s on 4 vCPUs (AMD EPYC).", "Together these used 8.0 vCPU-minutes."]}}